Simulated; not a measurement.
{"formula": "C22H18Cl2N2Pd", "space_group": "P-1", "property": "relaxed structure and formation energy", "method": {"name": "r²SCAN+rVV10", "program": "dft", "known_error": "On molecular and organic crystals with hydrogen in our tests, none with a Hubbard U, it put 14 formation energies 0.1 eV per atom below their measured enthalpies, and made volumes 5% too small, on average. Its competing phases and elements may have used any of our builds. Put on one zero, their energies agreed within 0.13 meV per atom in nine of ten, but about one magnetic run in fifty ended in another state."}, "notes": ["The hull is built from a list of measured and predicted phases of these elements, in the same method. Most of those were relaxed by a learned potential and then loosely by DFT, which in a few left the potential's cell as it was.", "In our tests the cohesive energies of 22 transition metals missed by 0.4 eV per atom on average, and a compound carries its elements' errors in proportion.", "The formation energy leaves out zero-point energy, which matters with so much hydrogen.", "The cohesive energy is relative to free atoms, and not to free molecules.", "An organic compound can lie far above the hull and still keep, since its bonds change only over high barriers.", "The groups are judged by their atoms' distances, and leave out bonds to metals.", "A label such as H1 counts that element's sites, in the structure's order.", "The formation energy is relative to N₂ molecules, H₂ molecules, fcc Pd (ferromagnetic in r²SCAN+rVV10, unlike the real metal; the moments lower that metal by about 10 meV per Pd atom), graphite and Cl₂ molecules.", "Our list of phases has no other structure of this formula, so none was compared.", "In a crystal of molecules, the gap in r²SCAN+rVV10 was typically 35 to 45% narrower than by G₀W₀ in our tests."], "values": {"formation_energy_eV_per_atom": -0.061, "energy_above_hull_meV_per_atom": 199, "cohesive_energy_eV_per_atom": 5.13, "band_gap_eV": 2.73, "gap_is_direct": false, "least_direct_gap_eV": 2.75, "density_g_per_cm3": 1.8, "volume_Å3_per_atom": 9.98, "magnetic_order": "none", "covalent_groups_of_non_metals_per_formula_unit": {"C11H9N": 2}, "dimensions_of_bonding": 0, "is_polar": false, "nearest_neighbours_Å": {"H–C": 1.08, "N–C": 1.34, "C–C": 1.38, "N–Pd": 2.02, "Pd–Cl": 2.32}, "neighbours": {"N": "2 C at 1.34 Å (120° apart) and 1 Pd at 2.02 Å", "H1, H2, H3, H4, H5, H6, H7, H8 and H9": "1 C at 1.08 to 1.09 Å", "Pd": "2 N at 2.02 Å (180° apart) and 2 Cl at 2.32 Å [PdN₂Cl₂ square]", "C1, C2, C4, C7, C8, C10 and C11": "1 H at 1.08 to 1.09 Å and 2 C at 1.38 to 1.40 Å (C–C–C 119 to 121°)", "C3 and C9": "1 H at 1.08 Å, 1 N at 1.34 Å and 1 C at 1.38 to 1.40 Å (N–C–C 121 to 122°)", "C5 and C6": "3 C at 1.40 to 1.47 Å", "Cl": "1 Pd at 2.32 Å"}, "lowest_mixture_of_other_formulas": [{"formula": "C", "share_of_atoms": 0.433}, {"formula": "CH4", "space_group": "I-43m", "share_of_atoms": 0.278, "formation_energy_eV_per_atom": -0.258, "structure_is_from": "the Materials Project"}, {"formula": "NH4Cl", "space_group": "P-43m", "share_of_atoms": 0.267, "formation_energy_eV_per_atom": -0.706, "structure_is_from": "the Materials Project"}, {"formula": "Pd", "share_of_atoms": 0.022}], "energy_above_that_mixture_meV_per_atom": 199}, "measured": ["Measured at 200 K: a = 6.586 Å, b = 7.314 Å, c = 10.724 Å, α = 72.19°, β = 87.85° and γ = 74.66° (Zeitschrift für Kristallographie - New Crystal Structures 226, 507, 2011; COD 8103216). The relaxed volume is 5.2% smaller. In the measured cell, the relaxed fractional coordinates put every atom but H within 0.11 Å of its measured place, and every H within 0.26 Å. A measured place of H is often rough, above all where it was found with X-rays, which hardly see H and put it too near the atom that it is bonded to.", "Measured: volume 10.53 Å³/atom (200 K, diffraction).", "Measured: volume 11.11 Å³/atom (200 K, diffraction)."], "structure": {"cell": {"a": 6.476, "b": 6.981, "c": 10.695, "alpha": 72.93, "beta": 88.46, "gamma": 76.5}, "sites": [["N", "2i", 0.2397, 0.7626, 0.0937], ["H", "2i", 0.0439, 0.8768, 0.4126], ["H", "2i", 0.0102, 0.3401, 0.3647], ["H", "2i", 0.0463, 0.6559, 0.2408], ["H", "2i", 0.2426, 0.0004, 0.7568], ["H", "2i", 0.241, 0.4237, 0.9307], ["H", "2i", 0.2975, 0.6728, 0.7204], ["H", "2i", 0.3527, 0.6956, 0.5145], ["H", "2i", 0.4044, 0.9172, 0.2951], ["H", "2i", 0.4536, 0.8564, 0.9546], ["Pd", "1a", 0, 0, 0], ["C", "2i", 0.1065, 0.1658, 0.5643], ["C", "2i", 0.1368, 0.2877, 0.4399], ["C", "2i", 0.2067, 0.6299, 0.207], ["C", "2i", 0.2701, 0.094, 0.6601], ["C", "2i", 0.3326, 0.3383, 0.4099], ["C", "2i", 0.3699, 0.4716, 0.2807], ["C", "2i", 0.3953, 0.4102, 0.8879], ["C", "2i", 0.4282, 0.5477, 0.7707], ["C", "2i", 0.435, 0.7452, 0.0466], ["C", "2i", 0.4662, 0.1414, 0.6311], ["C", "2i", 0.4965, 0.2626, 0.507], ["Cl", "2i", 0.0774, 0.1861, 0.1324]], "relaxed_in": "r²SCAN+rVV10", "before_relaxation": {"source": "a measured one from the Crystallography Open Database", "space_group": "P-1", "cell": {"a": 6.586, "b": 7.314, "c": 10.724, "alpha": 72.19, "beta": 87.85, "gamma": 74.66}, "sites": [["N", "2i", 0.24, 0.7664, 0.0932], ["H", "2i", 0.0192, 0.8615, 0.4285], ["H", "2i", 0.0323, 0.3424, 0.3668], ["H", "2i", 0.072, 0.65, 0.2376], ["H", "2i", 0.2443, 0.0153, 0.7366], ["H", "2i", 0.2594, 0.4241, 0.923], ["H", "2i", 0.317, 0.6546, 0.7291], ["H", "2i", 0.3771, 0.705, 0.5091], ["H", "2i", 0.4339, 0.9063, 0.3036], ["H", "2i", 0.4562, 0.8395, 0.9679], ["Pd", "1a", 0, 0, 0], ["C", "2i", 0.1114, 0.1716, 0.5549], ["C", "2i", 0.1419, 0.2927, 0.4332], ["C", "2i", 0.2101, 0.6347, 0.2057], ["C", "2i", 0.2676, 0.0979, 0.6528], ["C", "2i", 0.3328, 0.3431, 0.4066], ["C", "2i", 0.3726, 0.4759, 0.2783], ["C", "2i", 0.3957, 0.4107, 0.8886], ["C", "2i", 0.4305, 0.5453, 0.7736], ["C", "2i", 0.4342, 0.7451, 0.0471], ["C", "2i", 0.4578, 0.1443, 0.629], ["C", "2i", 0.4908, 0.2648, 0.507], ["Cl", "2i", 0.0769, 0.1765, 0.1282]]}}, "notes_on_the_results": {"notes": ["DFT reaches this structure both by itself and after a learned potential has taken the relaxation's first steps. No distortion of lower symmetry was looked for, except any that an order of spins or orbitals brings, so the crystal may be unstable against one.", "Its volume ends 5% smaller than in the measured structure from which it began. The calculation leaves out thermal and zero-point expansion.", "The strongest bonds, judged by their lengths, form separate PdC₂₂N₂H₁₈Cl₂ groups, and the shortest contact between those is H–H at 2.22 Å. Between atoms other than H it is C–C at 3.29 Å.", "No moments survive from a start with parallel spins.", "The band gap is indirect, from the zone-boundary point k = (0.5, 0.5, 0.5) to a point near k = (−0.26, 0.25, 0.49). The least direct gap lies at a point near k = (−0.25, 0.32, 0.48). Here k is in the reciprocal axes of the conventional cell."]}, "run_times": {"relaxation_and_ground_state": ["The learned potential PET-MAD, first guess at the structure, which DFT may not use (45 atoms): 34 s on 4 vCPUs (AMD EPYC).", "r²SCAN+rVV10 single point, 2 runs (45 atoms, 24 k-points, spin-polarised): 7 to 17 s each on 16 vCPUs.", "r²SCAN+rVV10 relaxation, 4 runs (45 atoms): from 9 s (24 k-points, 2 steps) to 29 s (24 k-points, 13 steps) on 16 vCPUs, summing to 71 s.", "r²SCAN+rVV10 single point with band energies, 3 runs (45 atoms, 24 k-points): from 5 s (bands at 15 k-points) to 21 s (bands at 114 k-points) on 16 vCPUs, summing to 38 s.", "Together these used 38 vCPU-minutes."]}}